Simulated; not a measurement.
{"series": "Responses to fields and strains: ZrO2 with n Si on cation sites, in a cell of 32 formula units, with the dopants in quasi-random arrangement 3, stress-free", "what_changes": "the number n", "about": "These values are gathered from the members' own records, and the series may have further members that aren't given here. A pair of members is compared in the methods that have both. The methods disagree on it if two put it in opposite orders, each by more than any stated margin, and it's otherwise too close to tell if one is within that margin. Signs are counted likewise. A percentage is null where the mean size is within the margin. Agreement between methods doesn't show that they're right.", "quantities": [{"quantity": "the polar phase's mean static permittivity", "methods_and_checks": ["DFT, for one domain at 0 K, from structures that the learned potential PET-MAD proposed. Each functional has its own relaxations. Against measurements, the static permittivity of stress-free cells in r²SCAN+rVV10 had errors of −31 to +145% (8 values) in HfO2 and its alloys and −11 to +27% (6 values) in ZrO2 and its alloys."], "members": [{"member": "n = 0 (Zr32O64)", "r²SCAN+rVV10": 25.0, "r²SCAN": 25.8, "PBEsol": 26.4, "LDA": 24.5, "HSE06": 24.8}, {"member": "n = 2 (Zr30Si2O64)", "r²SCAN+rVV10": 25.2, "r²SCAN": 27.0, "PBEsol": 26.4, "LDA": 24.6, "HSE06": 25.4}, {"member": "n = 4 (Zr28Si4O64)", "note": "No value in r²SCAN+rVV10. It relaxed to a structure nearer to the tetragonal phase."}], "agreement": {"margin": 0.2, "all methods": {"on_each_member's_sign": {"agree": 2, "disagree": 0}, "on_each_pair's_order": {"agree": 0, "disagree": 0, "too_close_to_tell": 1}}, "r²SCAN against r²SCAN+rVV10": {"on_each_member's_sign": {"agree": 2, "disagree": 0}, "on_each_pair's_order": {"agree": 0, "disagree": 0, "too_close_to_tell": 1}, "mean_difference": 1.3, "mean_absolute_difference_as_percent_of_the_mean_size": 5.2, "mean_absolute_difference_in_changes_between_members_as_percent_of_their_mean_size": null}, "PBEsol against r²SCAN+rVV10": {"on_each_member's_sign": {"agree": 2, "disagree": 0}, "on_each_pair's_order": {"agree": 0, "disagree": 0, "too_close_to_tell": 1}, "mean_difference": 1.3, "mean_absolute_difference_as_percent_of_the_mean_size": 5.2, "mean_absolute_difference_in_changes_between_members_as_percent_of_their_mean_size": null}, "LDA against r²SCAN+rVV10": {"on_each_member's_sign": {"agree": 2, "disagree": 0}, "on_each_pair's_order": {"agree": 0, "disagree": 0, "too_close_to_tell": 1}, "mean_difference": -0.55, "mean_absolute_difference_as_percent_of_the_mean_size": 2.2, "mean_absolute_difference_in_changes_between_members_as_percent_of_their_mean_size": null}, "HSE06 against r²SCAN+rVV10": {"on_each_member's_sign": {"agree": 2, "disagree": 0}, "on_each_pair's_order": {"agree": 0, "disagree": 0, "too_close_to_tell": 1}, "mean_difference": 0.0, "mean_absolute_difference_as_percent_of_the_mean_size": 0.8, "mean_absolute_difference_in_changes_between_members_as_percent_of_their_mean_size": null}}}, {"quantity": "the polar phase's e33, in C/m²", "methods_and_checks": ["DFT, for one domain at 0 K, from structures that the learned potential PET-MAD proposed. Each functional has its own relaxations. Signs are for an axis along the polarisation, as counted from the fluorite structure. This quantity wasn't checked against measurements in HfO2 or ZrO2."], "members": [{"member": "n = 0 (Zr32O64)", "r²SCAN+rVV10": -1.66, "r²SCAN": -1.48, "PBEsol": -1.56, "LDA": -1.78, "HSE06": -1.41}, {"member": "n = 2 (Zr30Si2O64)", "r²SCAN+rVV10": -1.15, "r²SCAN": -0.94, "PBEsol": -1.08, "LDA": -1.41, "HSE06": -0.94}, {"member": "n = 4 (Zr28Si4O64)", "note": "No value in r²SCAN+rVV10. It relaxed to a structure nearer to the tetragonal phase."}], "agreement": {"margin": 0.015, "all methods": {"on_each_member's_sign": {"agree": 2, "disagree": 0}, "on_each_pair's_order": {"agree": 1, "disagree": 0}}, "r²SCAN against r²SCAN+rVV10": {"on_each_member's_sign": {"agree": 2, "disagree": 0}, "on_each_pair's_order": {"agree": 1, "disagree": 0}, "mean_difference": 0.195, "mean_absolute_difference_as_percent_of_the_mean_size": 13.9, "mean_absolute_difference_in_changes_between_members_as_percent_of_their_mean_size": 5.9}, "PBEsol against r²SCAN+rVV10": {"on_each_member's_sign": {"agree": 2, "disagree": 0}, "on_each_pair's_order": {"agree": 1, "disagree": 0}, "mean_difference": 0.085, "mean_absolute_difference_as_percent_of_the_mean_size": 6.0, "mean_absolute_difference_in_changes_between_members_as_percent_of_their_mean_size": 5.9}, "LDA against r²SCAN+rVV10": {"on_each_member's_sign": {"agree": 2, "disagree": 0}, "on_each_pair's_order": {"agree": 1, "disagree": 0}, "mean_difference": -0.19, "mean_absolute_difference_as_percent_of_the_mean_size": 13.5, "mean_absolute_difference_in_changes_between_members_as_percent_of_their_mean_size": 27.5}, "HSE06 against r²SCAN+rVV10": {"on_each_member's_sign": {"agree": 2, "disagree": 0}, "on_each_pair's_order": {"agree": 1, "disagree": 0}, "mean_difference": 0.23, "mean_absolute_difference_as_percent_of_the_mean_size": 16.4, "mean_absolute_difference_in_changes_between_members_as_percent_of_their_mean_size": 7.8}}}, {"quantity": "the polar phase's d33 with its plane clamped, in pm/V", "methods_and_checks": ["DFT, for one domain at 0 K, from structures that the learned potential PET-MAD proposed. Each functional has its own relaxations. Signs are for an axis along the polarisation, as counted from the fluorite structure. This quantity wasn't checked against measurements in HfO2 or ZrO2."], "members": [{"member": "n = 0 (Zr32O64)", "r²SCAN+rVV10": -4.43, "r²SCAN": -3.9, "PBEsol": -4.29, "LDA": -4.76, "HSE06": -3.56}, {"member": "n = 2 (Zr30Si2O64)", "r²SCAN+rVV10": -3.23, "r²SCAN": -2.71, "PBEsol": -3.13, "LDA": -3.94, "HSE06": -2.63}, {"member": "n = 4 (Zr28Si4O64)", "note": "No value in r²SCAN+rVV10. It relaxed to a structure nearer to the tetragonal phase."}], "agreement": {"margin": 0.05, "all methods": {"on_each_member's_sign": {"agree": 2, "disagree": 0}, "on_each_pair's_order": {"agree": 1, "disagree": 0}}, "r²SCAN against r²SCAN+rVV10": {"on_each_member's_sign": {"agree": 2, "disagree": 0}, "on_each_pair's_order": {"agree": 1, "disagree": 0}, "mean_difference": 0.525, "mean_absolute_difference_as_percent_of_the_mean_size": 13.7, "mean_absolute_difference_in_changes_between_members_as_percent_of_their_mean_size": 0.8}, "PBEsol against r²SCAN+rVV10": {"on_each_member's_sign": {"agree": 2, "disagree": 0}, "on_each_pair's_order": {"agree": 1, "disagree": 0}, "mean_difference": 0.12, "mean_absolute_difference_as_percent_of_the_mean_size": 3.1, "mean_absolute_difference_in_changes_between_members_as_percent_of_their_mean_size": 3.3}, "LDA against r²SCAN+rVV10": {"on_each_member's_sign": {"agree": 2, "disagree": 0}, "on_each_pair's_order": {"agree": 1, "disagree": 0}, "mean_difference": -0.52, "mean_absolute_difference_as_percent_of_the_mean_size": 13.6, "mean_absolute_difference_in_changes_between_members_as_percent_of_their_mean_size": 31.7}, "HSE06 against r²SCAN+rVV10": {"on_each_member's_sign": {"agree": 2, "disagree": 0}, "on_each_pair's_order": {"agree": 1, "disagree": 0}, "mean_difference": 0.735, "mean_absolute_difference_as_percent_of_the_mean_size": 19.2, "mean_absolute_difference_in_changes_between_members_as_percent_of_their_mean_size": 22.5}}}, {"quantity": "the tetragonal phase's mean static permittivity", "methods_and_checks": ["DFT, for one domain at 0 K, from structures that the learned potential PET-MAD proposed. Each functional has its own relaxations. Against measurements, the static permittivity of stress-free cells in r²SCAN+rVV10 had errors of −31 to +145% (8 values) in HfO2 and its alloys and −11 to +27% (6 values) in ZrO2 and its alloys."], "members": [{"member": "n = 0 (Zr32O64)", "r²SCAN+rVV10": 48.7, "r²SCAN": 56.8, "PBEsol": 51.5, "LDA": 40.2, "HSE06": 52.3}, {"member": "n = 2 (Zr30Si2O64)", "note": "In r²SCAN and HSE06 the tetragonal cell has distorted with the cell's own period, and only 73% of the Hf and Zr that could have eight bonds keep them. That can halve its permittivity. The other methods are in a less distorted form.", "r²SCAN+rVV10": 41.5, "r²SCAN": 48.2, "PBEsol": 45.1, "LDA": 34.2, "HSE06": 49.6}, {"member": "n = 4 (Zr28Si4O64)", "note": "In every method the tetragonal cell has distorted with the cell's own period, and only 39 to 50% of the Hf and Zr that could have eight bonds keep them. That can halve its permittivity.", "r²SCAN+rVV10": 28.3, "r²SCAN": 29.1, "PBEsol": 30.3, "LDA": 28.6, "HSE06": 28.3}], "agreement": {"margin": 0.4, "all methods": {"on_each_member's_sign": {"agree": 3, "disagree": 0}, "on_each_pair's_order": {"agree": 3, "disagree": 0}}, "r²SCAN against r²SCAN+rVV10": {"on_each_member's_sign": {"agree": 3, "disagree": 0}, "on_each_pair's_order": {"agree": 3, "disagree": 0}, "mean_difference": 5.2, "mean_absolute_difference_as_percent_of_the_mean_size": 13.2, "mean_absolute_difference_in_changes_between_members_as_percent_of_their_mean_size": 35.8}, "PBEsol against r²SCAN+rVV10": {"on_each_member's_sign": {"agree": 3, "disagree": 0}, "on_each_pair's_order": {"agree": 3, "disagree": 0}, "mean_difference": 2.8, "mean_absolute_difference_as_percent_of_the_mean_size": 7.1, "mean_absolute_difference_in_changes_between_members_as_percent_of_their_mean_size": 7.8}, "LDA against r²SCAN+rVV10": {"on_each_member's_sign": {"agree": 3, "disagree": 0}, "on_each_pair's_order": {"agree": 3, "disagree": 0}, "mean_difference": -5.17, "mean_absolute_difference_as_percent_of_the_mean_size": 13.6, "mean_absolute_difference_in_changes_between_members_as_percent_of_their_mean_size": 43.1}, "HSE06 against r²SCAN+rVV10": {"on_each_member's_sign": {"agree": 3, "disagree": 0}, "on_each_pair's_order": {"agree": 3, "disagree": 0}, "mean_difference": 3.9, "mean_absolute_difference_as_percent_of_the_mean_size": 9.9, "mean_absolute_difference_in_changes_between_members_as_percent_of_their_mean_size": 39.7}}}, {"quantity": "the monoclinic phase's mean static permittivity", "methods_and_checks": ["DFT, for one domain at 0 K, from structures that the learned potential PET-MAD proposed. Each functional has its own relaxations. Against measurements, the static permittivity of stress-free cells in r²SCAN+rVV10 had errors of −31 to +145% (8 values) in HfO2 and its alloys and −11 to +27% (6 values) in ZrO2 and its alloys."], "members": [{"member": "n = 0 (Zr32O64)", "r²SCAN+rVV10": 19.8, "r²SCAN": 20.1, "PBEsol": 20.6, "LDA": 19.5, "HSE06": 19.2}, {"member": "n = 2 (Zr30Si2O64)", "r²SCAN+rVV10": 18.7, "r²SCAN": 19.1, "PBEsol": 19.5, "LDA": 18.4, "HSE06": 18.5}, {"member": "n = 4 (Zr28Si4O64)", "note": "In every method the monoclinic cell lies 30 to 37% of the way from the pure phase to the tetragonal phase, so its permittivity can be far from an undistorted one's.", "r²SCAN+rVV10": 20.0, "r²SCAN": 19.9, "PBEsol": 22.2, "LDA": 20.1, "HSE06": 19.1}], "agreement": {"margin": 0.2, "all methods": {"on_each_member's_sign": {"agree": 3, "disagree": 0}, "on_each_pair's_order": {"agree": 2, "disagree": 0, "too_close_to_tell": 1}}, "r²SCAN against r²SCAN+rVV10": {"on_each_member's_sign": {"agree": 3, "disagree": 0}, "on_each_pair's_order": {"agree": 2, "disagree": 0, "too_close_to_tell": 1}, "mean_difference": 0.2, "mean_absolute_difference_as_percent_of_the_mean_size": 1.4, "mean_absolute_difference_in_changes_between_members_as_percent_of_their_mean_size": 38.5}, "PBEsol against r²SCAN+rVV10": {"on_each_member's_sign": {"agree": 3, "disagree": 0}, "on_each_pair's_order": {"agree": 2, "disagree": 0, "too_close_to_tell": 1}, "mean_difference": 1.27, "mean_absolute_difference_as_percent_of_the_mean_size": 6.5, "mean_absolute_difference_in_changes_between_members_as_percent_of_their_mean_size": 107.7}, "LDA against r²SCAN+rVV10": {"on_each_member's_sign": {"agree": 3, "disagree": 0}, "on_each_pair's_order": {"agree": 2, "disagree": 0, "too_close_to_tell": 1}, "mean_difference": -0.167, "mean_absolute_difference_as_percent_of_the_mean_size": 1.2, "mean_absolute_difference_in_changes_between_members_as_percent_of_their_mean_size": 30.8}, "HSE06 against r²SCAN+rVV10": {"on_each_member's_sign": {"agree": 3, "disagree": 0}, "on_each_pair's_order": {"agree": 2, "disagree": 0, "too_close_to_tell": 1}, "mean_difference": -0.567, "mean_absolute_difference_as_percent_of_the_mean_size": 2.9, "mean_absolute_difference_in_changes_between_members_as_percent_of_their_mean_size": 53.8}}}]}